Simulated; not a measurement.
{"formula": "UPdCu4", "space_group": "F-43m", "property": "magnetic ground state among collinear orders", "method": {"name": "r²SCAN", "program": "dft", "known_error": "On compounds of Ce, Yb and the actinides in our tests, it told rightly whether a magnet has a net moment or is an antiferromagnet in 29 of 41, and gave moments to 30 of 43 that have no magnetic order."}, "notes": ["The moments are spins alone, and a site's is that within a sphere whose radius is about 0.4 of its atom's shortest bond.", "The values with spin–orbit coupling rest on a further run, with no atom moved and the spins started along c. All the others leave it out.", "A partly filled 5f shell has several states in r²SCAN, and a calculation can end in one that is up to 0.1 eV per atom above the lowest, with another gap and another ranking of the magnetic orders. In our tests, r²SCAN's volumes for metals with moments on uranium ran from 4% too small to 7% too large.", "The moments on uranium are the spins alone, without the orbital moment, which opposes the spin and is usually as large or larger. The real moments on uranium, and their order, may be quite different, and in many such metals they vanish.", "The fillings of the 5f orbitals in these states weren't compared, so some of the difference between them may not be a coupling of the spins.", "DFT can miss strong correlation in the 5f bands of uranium, so the real states at the Fermi level may be quite different.", "r²SCAN can give a metal moments that are too large, or that the real one lacks, and can choose the wrong order."], "caution": "Some of these results are doubtful; see the notes after them.", "values": {"magnetic_order": "antiferromagnetic", "kind_of_order_is_decided_in_this_method": true, "net_moment_μB_per_formula_unit": 0.0, "site_moments_μB": {"U": [2.11, -2.11]}, "with_spin_orbit": {"sizes_of_spin_moments_μB": {"U": 1.86}}, "without_it_on_the_same_k_points": {"sizes_of_spin_moments_μB": {"U": 2.1}}, "list_of_orders": [{"order": "the ground state's order (spins opposed in 2/3 of the U–U pairs at 4.98 Å and 1/3 at 7.05 Å)", "energy_meV_per_magnetic_atom": -48}, {"order": "spins opposed in half of the U–U pairs at 4.98 Å and all at 7.05 Å", "energy_meV_per_magnetic_atom": -41}, {"order": "spins opposed in 2/3 of the U–U pairs at 4.98 Å and none at 7.05 Å", "energy_meV_per_magnetic_atom": -38}, {"order": "parallel spins", "energy_meV_per_magnetic_atom": 0}]}, "structure": {"cell": {"a": 7.05}, "sites": [["U", "4a", 0, 0, 0], ["Pd", "4c", 0.25, 0.25, 0.25], ["Cu", "16e", 0.624, 0.624, 0.624]], "relaxed_in": "r²SCAN", "starting_structure": "a calculated one from the Materials Project"}, "ground_state": {"method": "r²SCAN", "program": "dft", "energy_above_hull_meV_per_atom": 5}, "notes_on_the_results": {"notes": ["By their coarse meshes of k-points, the list's energies can be several meV off.", "Spins are opposed in 2/3 of the U–U pairs at 4.98 Å and in 1/3 at 7.05 Å.", "This is the lowest state found from five collinear starts. The list's distances and energies, per U, are from rougher runs with fewer k-points, on the structure relaxed from parallel spins. With the full k-points, and relaxed only where that promised a gain, this state lies 45 meV per U below parallel spins. Relaxing this order promised next to no gain, so its structure is the one to which the parallel start relaxed. The list leaves out the state without moments, which lies at +579."]}}